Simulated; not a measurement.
{"series": "A free film of HfO2, 6 layers of cations thick, with 4 in each, at its crystal's own lattice, with 2 × (H2O taken up) on each face of the cell, doped with 1 × (1 Ti for Hf) in the cell", "what_changes": "the phase and its face", "about": "These values are gathered from the members' own records, and the series may have further members that aren't given here. A pair of members is compared in the methods that have both. The methods disagree on it if two put it in opposite orders, each by more than any stated margin, and it's otherwise too close to tell if one is within that margin. Signs are counted likewise. A percentage is null where the mean size is within the margin. Agreement between methods doesn't show that they're right.", "quantities": [{"quantity": "the segregation energy from the middle to the second layer, in eV for each atom of the first-named dopant", "methods_and_checks": ["Single points, in VASP unless another code is named, on r²SCAN+rVV10 structures that the learned potential PET-MAD searched, at 0 K with static nuclei. One-shot HSE06 is HSE06's energy and levels on r²SCAN+rVV10's orbitals, without self-consistency. Each member is in the lowest form that was found to keep its phase and its dopants' depth, and their sites in those needn't be alike. r²SCAN+rVV10's segregation energies, against 4 estimated from annealed surfaces (Y in ZrO2 and Al2O3, Ca in MgO and Mg in Al2O3): 143% off on average (our mark is 50%), and 3 are too large in size; 4 of 4 have the right sign. This missed our marks. Their trends across dopants, and the solution energies, are unchecked. A search with twice the effort, from another seed, found a lower form, by over 0.05 eV a cell, in 3 of 35 of the dopants' depths that keep their phase. The largest gain was 1.05 eV a cell, or 70% of their mean solution energy."], "members": [{"member": "monoclinic (P2₁/c), (-111)", "r²SCAN+rVV10": -0.017, "r²SCAN": -0.003, "PBEsol": -0.004, "LDA": -0.025, "one-shot HSE06": 0.001}, {"member": "tetragonal (P4₂/nmc), (101)", "note": "The film leaves its phase with the dopants in the top layer, so no value here counts from that. The undoped film may have such a lower form too, whether or not its own record has found one, so this doesn't show that the dopants cause it.", "r²SCAN+rVV10": -0.149, "r²SCAN": -0.176, "PBEsol": -0.133, "LDA": -0.073, "one-shot HSE06": -0.184}], "agreement": {"margin": 0.03, "all methods": {"on_each_member's_sign": {"agree": 1, "disagree": 0, "too_close_to_tell": 1}, "on_each_pair's_order": {"agree": 1, "disagree": 0}}, "r²SCAN against r²SCAN+rVV10": {"on_each_member's_sign": {"agree": 1, "disagree": 0, "too_close_to_tell": 1}, "on_each_pair's_order": {"agree": 1, "disagree": 0}, "mean_difference": -0.0065, "mean_absolute_difference_as_percent_of_the_mean_size": 24.7, "mean_absolute_difference_in_changes_between_members_as_percent_of_their_mean_size": 31.1}, "PBEsol against r²SCAN+rVV10": {"on_each_member's_sign": {"agree": 1, "disagree": 0, "too_close_to_tell": 1}, "on_each_pair's_order": {"agree": 1, "disagree": 0}, "mean_difference": 0.0145, "mean_absolute_difference_as_percent_of_the_mean_size": 17.5, "mean_absolute_difference_in_changes_between_members_as_percent_of_their_mean_size": 2.3}, "LDA against r²SCAN+rVV10": {"on_each_member's_sign": {"agree": 1, "disagree": 0, "too_close_to_tell": 1}, "on_each_pair's_order": {"agree": 1, "disagree": 0}, "mean_difference": 0.034, "mean_absolute_difference_as_percent_of_the_mean_size": 50.6, "mean_absolute_difference_in_changes_between_members_as_percent_of_their_mean_size": 63.6}, "one-shot HSE06 against r²SCAN+rVV10": {"on_each_member's_sign": {"agree": 1, "disagree": 0, "too_close_to_tell": 1}, "on_each_pair's_order": {"agree": 1, "disagree": 0}, "mean_difference": -0.0085, "mean_absolute_difference_as_percent_of_the_mean_size": 31.9, "mean_absolute_difference_in_changes_between_members_as_percent_of_their_mean_size": 40.2}}}, {"quantity": "the solution energy in the middle, against the dopants' and the host's own compounds, in eV for each atom of the first-named dopant", "methods_and_checks": ["Single points, in VASP unless another code is named, on r²SCAN+rVV10 structures that the learned potential PET-MAD searched, at 0 K with static nuclei. One-shot HSE06 is HSE06's energy and levels on r²SCAN+rVV10's orbitals, without self-consistency. Each member is in the lowest form that was found to keep its phase and its dopants' depth, and their sites in those needn't be alike. r²SCAN+rVV10's segregation energies, against 4 estimated from annealed surfaces (Y in ZrO2 and Al2O3, Ca in MgO and Mg in Al2O3): 143% off on average (our mark is 50%), and 3 are too large in size; 4 of 4 have the right sign. This missed our marks. Their trends across dopants, and the solution energies, are unchecked. A search with twice the effort, from another seed, found a lower form, by over 0.05 eV a cell, in 3 of 35 of the dopants' depths that keep their phase. The largest gain was 1.05 eV a cell, or 70% of their mean solution energy."], "members": [{"member": "monoclinic (P2₁/c), (-111)", "r²SCAN+rVV10": 0.325, "r²SCAN": 0.317, "PBEsol": 0.279, "LDA": 0.338, "one-shot HSE06": 0.383}, {"member": "tetragonal (P4₂/nmc), (101)", "note": "The film leaves its phase with the dopants in the top layer, so no value here counts from that. The undoped film may have such a lower form too, whether or not its own record has found one, so this doesn't show that the dopants cause it.", "r²SCAN+rVV10": 0.134, "r²SCAN": 0.144, "PBEsol": 0.112, "LDA": 0.095, "one-shot HSE06": 0.194}], "agreement": {"margin": 0.03, "all methods": {"on_each_member's_sign": {"agree": 2, "disagree": 0}, "on_each_pair's_order": {"agree": 1, "disagree": 0}}, "r²SCAN against r²SCAN+rVV10": {"on_each_member's_sign": {"agree": 2, "disagree": 0}, "on_each_pair's_order": {"agree": 1, "disagree": 0}, "mean_difference": 0.001, "mean_absolute_difference_as_percent_of_the_mean_size": 3.9, "mean_absolute_difference_in_changes_between_members_as_percent_of_their_mean_size": 9.4}, "PBEsol against r²SCAN+rVV10": {"on_each_member's_sign": {"agree": 2, "disagree": 0}, "on_each_pair's_order": {"agree": 1, "disagree": 0}, "mean_difference": -0.034, "mean_absolute_difference_as_percent_of_the_mean_size": 14.8, "mean_absolute_difference_in_changes_between_members_as_percent_of_their_mean_size": 12.6}, "LDA against r²SCAN+rVV10": {"on_each_member's_sign": {"agree": 2, "disagree": 0}, "on_each_pair's_order": {"agree": 1, "disagree": 0}, "mean_difference": -0.013, "mean_absolute_difference_as_percent_of_the_mean_size": 11.3, "mean_absolute_difference_in_changes_between_members_as_percent_of_their_mean_size": 27.2}, "one-shot HSE06 against r²SCAN+rVV10": {"on_each_member's_sign": {"agree": 2, "disagree": 0}, "on_each_pair's_order": {"agree": 1, "disagree": 0}, "mean_difference": 0.059, "mean_absolute_difference_as_percent_of_the_mean_size": 25.7, "mean_absolute_difference_in_changes_between_members_as_percent_of_their_mean_size": 1.0}}}]}